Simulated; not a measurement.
{"material": "amorphous Sn₅₉Hf₂₉In₁₂ oxide", "family": "amorphous oxide semiconductors", "design": {"base": "Sn", "second": "In", "second_percent": 12, "third": "Hf", "third_percent": 29, "fourth": null, "fourth_percent": 0}, "nominal_atomic_percent": {"Hf": 9.86, "In": 4.08, "O": 65.99, "Sn": 20.07}, "method": "One cell of this glass, which learned potentials quenched from the melt and DFT then relaxed. One cell's values scatter about the glass's. Springs kept the hot anions from pairing. So fast a quench leaves more disorder than a real glass has, and the composition may really crystallise or unmix. VASP then calculated the cells in r²SCAN+rVV10 at one k-point, without spin. A cell counts as relaxed if no force is over 0.15 eV/Å. A learned potential proposes how the ions follow a strain or a field, and directions in which it slides are pinned. That can leave one cell's modulus a fifth too high. The moduli are Voigt's averages, an upper bound. Neighbours are counted within 1.32 times the cation's usual distance to its three nearest anions, and their means are over the cations. The mean bond length averages each kind of bond's median. The formation energy is from the elements' crystals and molecules, whose runs had their own cutoff and k-meshes, with no correction. The electrons' responses are plain r²SCAN's. ε∞ is from our DFT code, by perturbation theory on a 3×3×3 mesh, with the cells as VASP had relaxed them. The ions' part of κ is VASP's, with Born charges from a finite field at one k-point. The spectrum is VASP's, of independent electrons on a 3×3×3 mesh, with the empty bands raised by HSE06's shift. Tauc's line is fitted where α is 30,000 to 200,000 per cm, and no gap is given where it ends well below the cells' lowest transitions. The index is at 633 nm, from our DFT code's ε∞, with that spectrum's dispersion.", "check_against_measurements": {"summary": "Against measurements on dense films and bulk glasses of oxides and oxynitrides, this method's mean error, and its root-mean-square error in a change, were: density 1% low and 5% (45 cases); Young's modulus 18% low and 21% (29 cases); index 1% high and 3% (34 cases); dielectric constant κ 3% low and 37% (76 cases); Tauc gap 13% low and 23% (31 cases, and 1 with no value). Over amorphous materials of all sorts, they were 1% high and 2% for 50 bond lengths, and 1% high and 13% for 53 coordination numbers. No formation energy or thermal conductivity was compared. Those cases had ε∞ from VASP's finite field at one k-point, so the index and κ with our DFT code's ε∞ haven't been compared with measurements.", "properties": {"density": {"bar": "met", "least_change_taken_as_resolved": "12%"}, "Young's modulus": {"bar": "missed, with an error in a change of 21% (23% among films), against a bar of 11% and 64% for predicting no change", "least_change_taken_as_resolved": "26%"}, "refractive index": {"bar": "missed, with an error in a change of 4.1% among films, against a bar of 3.5% and 19% for predicting no change", "least_change_taken_as_resolved": "7%"}, "dielectric constant κ": {"bar": "missed, with an error in a change of 37% (45% among films), against a bar of 15% and 90% for predicting no change", "least_change_taken_as_resolved": "57%"}, "mean bond length": {"bar": "missed, with an error in a change of 2.7% among films, against a bar of 2% and 22% for predicting no change", "least_change_taken_as_resolved": "4%"}, "mean coordination number": {"bar": "missed, with an error in a change of 13% (15% among films), against a bar of 10% and 69% for predicting no change", "least_change_taken_as_resolved": "17%"}}}, "atoms_in_the_cell": {"Hf": 10, "In": 4, "O": 66, "Sn": 20}, "density_g_per_cm3": 7.421, "youngs_modulus_gpa": 127.174, "mean_coordination": 6.0, "mean_bond_length_angstrom": 2.099, "formation_energy_ev_per_atom": -2.318, "static_dielectric_constant": 16.023, "refractive_index": 2.12, "bulk_modulus_gpa": 113.102, "shear_modulus_gpa": 48.444, "electronic_dielectric_constant": 4.319, "hse06_gap_between_levels_at_gamma_ev": 2.937, "failures": [], "structure_from_the_learned_potential": {"cubic_cell_side_angstrom": 10.854, "positions_angstrom": {"Hf": [[9.409, 9.528, 5.46], [3.197, 1.926, 0.098], [10.827, 5.615, 7.182], [0.722, 2.722, 8.849], [0.438, 1.451, 5.816], [8.529, 3.27, 8.04], [2.64, 2.377, 3.74], [1.691, 9.913, 4.068], [0.71, 4.787, 3.984], [3.036, 6.638, 4.447]], "In": [[5.278, 0.086, 4.183], [6.369, 1.159, 10.47], [10.102, 7.49, 3.025], [7.436, 7.525, 7.85]], "O": [[4.361, 3.71, 7.093], [4.648, 0.426, 0.54], [6.335, 8.379, 0.489], [0.525, 0.742, 7.941], [5.159, 0.715, 8.536], [2.711, 1.202, 5.919], [3.522, 8.187, 0.124], [0.696, 10.043, 5.891], [9.985, 5.365, 2.828], [9.596, 4.098, 0.607], [8.942, 2.572, 2.553], [3.427, 0.327, 3.265], [10.629, 9.423, 3.654], [3.001, 8.612, 5.033], [10.09, 4.958, 5.395], [7.725, 5.671, 0.513], [9.775, 8.46, 1.22], [1.342, 3.172, 5.169], [5.559, 8.363, 8.36], [2.667, 2.048, 8.894], [1.481, 4.542, 8.234], [4.709, 3.179, 4.091], [3.439, 6.45, 9.009], [7.347, 3.805, 6.563], [7.836, 9.607, 3.868], [3.452, 2.915, 1.829], [6.691, 7.151, 5.469], [8.654, 7.626, 9.643], [7.586, 0.076, 1.188], [8.727, 6.092, 7.177], [0.829, 7.301, 8.011], [2.846, 4.753, 3.584], [5.599, 1.421, 6.069], [5.102, 9.233, 2.907], [7.949, 6.756, 3.068], [0.573, 6.292, 0.104], [6.364, 3.773, 1.678], [7.424, 4.452, 4.07], [1.141, 0.966, 3.942], [9.506, 0.726, 4.934], [7.446, 10.462, 9.336], [10.362, 0.59, 1.83], [1.203, 2.677, 10.824], [6.193, 5.876, 9.116], [10.378, 2.921, 7.086], [1.883, 9.083, 2.159], [6.844, 1.377, 3.787], [9.587, 7.552, 5.145], [9.745, 2.073, 9.529], [9.859, 9.478, 7.634], [4.829, 6.452, 3.348], [4.723, 5.558, 0.579], [1.107, 9.109, 9.932], [4.154, 6.565, 6.277], [4.899, 2.832, 10.338], [2.923, 9.382, 7.986], [7.345, 3.007, 9.661], [1.23, 6.791, 3.605], [9.903, 4.714, 8.873], [8.132, 1.277, 7.444], [0.978, 3.24, 2.687], [1.779, 5.697, 5.914], [5.279, 9.817, 5.947], [2.139, 0.225, 0.634], [7.716, 9.353, 6.69], [9.775, 10.297, 10.406]], "Sn": [[0.984, 9.457, 7.856], [1.869, 7.292, 9.905], [4.6, 4.546, 2.439], [3.936, 1.79, 7.35], [8.282, 5.935, 5.184], [10.589, 2.544, 1.324], [6.428, 7.898, 3.582], [3.673, 9.811, 1.428], [6.176, 4.403, 10.523], [3.183, 5.202, 7.409], [8.131, 9.181, 0.123], [5.145, 7.262, 10.18], [6.452, 2.952, 5.03], [9.37, 0.279, 8.7], [9.529, 5.921, 10.466], [0.432, 9.911, 0.851], [6.529, 10.784, 7.338], [8.237, 4.517, 2.178], [4.18, 8.473, 6.834], [8.541, 0.579, 2.976]]}}, "structure_relaxed_by_dft": {"cubic_cell_side_angstrom": 10.828, "positions_angstrom": {"Hf": [[9.393, 9.476, 5.501], [3.182, 1.918, 0.075], [10.816, 5.641, 7.127], [0.717, 2.77, 8.831], [0.428, 1.464, 5.805], [8.515, 3.351, 7.992], [2.629, 2.36, 3.721], [1.672, 9.894, 4.066], [0.7, 4.766, 3.935], [3.015, 6.641, 4.409]], "In": [[5.243, 0.08, 4.181], [6.369, 1.175, 10.464], [10.04, 7.461, 3.058], [7.4, 7.453, 7.822]], "O": [[4.379, 3.692, 7.061], [4.645, 0.427, 0.54], [6.334, 8.356, 0.477], [0.54, 0.786, 7.923], [5.128, 0.691, 8.524], [2.715, 1.199, 5.87], [3.506, 8.165, 0.131], [0.697, 10.022, 5.892], [9.951, 5.345, 2.78], [9.556, 4.071, 0.589], [8.917, 2.547, 2.555], [3.403, 0.316, 3.248], [10.575, 9.379, 3.679], [3.0, 8.606, 5.008], [10.058, 4.912, 5.353], [7.697, 5.671, 0.522], [9.747, 8.422, 1.223], [1.345, 3.177, 5.153], [5.535, 8.365, 8.351], [2.658, 2.088, 8.854], [1.498, 4.569, 8.18], [4.682, 3.155, 4.067], [3.439, 6.458, 8.952], [7.331, 3.837, 6.469], [7.83, 9.545, 3.91], [3.442, 2.903, 1.807], [6.684, 7.091, 5.529], [8.649, 7.603, 9.6], [7.586, 0.059, 1.207], [8.668, 5.903, 7.239], [0.846, 7.317, 7.976], [2.834, 4.751, 3.55], [5.591, 1.406, 6.059], [5.104, 9.206, 2.898], [7.937, 6.745, 3.118], [0.591, 6.27, 0.127], [6.335, 3.736, 1.647], [7.364, 4.427, 4.014], [1.113, 0.964, 3.936], [9.465, 0.71, 4.958], [7.432, 10.463, 9.328], [10.348, 0.566, 1.839], [1.204, 2.677, 10.799], [6.162, 5.869, 9.071], [10.347, 2.949, 7.066], [1.878, 9.057, 2.163], [6.83, 1.347, 3.771], [9.581, 7.478, 5.277], [9.713, 2.113, 9.518], [9.844, 9.502, 7.641], [4.836, 6.43, 3.35], [4.69, 5.556, 0.572], [1.123, 9.081, 9.911], [4.14, 6.564, 6.237], [4.889, 2.824, 10.282], [2.934, 9.465, 7.931], [7.334, 3.045, 9.606], [1.208, 6.784, 3.577], [9.978, 4.701, 8.876], [8.083, 1.325, 7.432], [0.965, 3.209, 2.664], [1.771, 5.696, 5.865], [5.304, 9.764, 5.922], [2.135, 0.223, 0.619], [7.7, 9.307, 6.716], [9.772, 10.283, 10.371]], "Sn": [[0.99, 9.478, 7.867], [1.87, 7.258, 9.881], [4.581, 4.53, 2.419], [3.926, 1.771, 7.326], [8.233, 5.829, 5.217], [10.547, 2.513, 1.3], [6.416, 7.877, 3.636], [3.67, 9.789, 1.431], [6.146, 4.404, 10.484], [3.2, 5.187, 7.357], [8.125, 9.159, 0.111], [5.132, 7.262, 10.15], [6.423, 2.922, 4.99], [9.342, 0.335, 8.686], [9.516, 5.91, 10.454], [0.432, 9.872, 0.851], [6.523, 10.757, 7.339], [8.209, 4.481, 2.156], [4.162, 8.465, 6.825], [8.54, 0.549, 2.994]]}}, "run_times": ["r²SCAN response to a field in our DFT code, 4 runs (100 atoms): 34 to 42 s each on one H100."]}